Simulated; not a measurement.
{"formula": "La2MgTiO6", "space_group": "P2_1/c", "property": "relaxed structure and ground state", "method": {"name": "MS2", "program": "VASP 6.6.1", "in_general": "The crystal is relaxed with density functional theory in VASP, a plane-wave PAW code, using MS2, a meta-GGA functional, with spin. DFT starts from a learned potential's guess (PET-MAD or PET-OMat) where that lies near the starting structure, and from the starting structure too where the guess goes far. A few collinear magnetic orders are tried wherever a moment survives, and the relaxation keeps the starting symmetry unless such an order lowers it. All this is at 0 K, for perfectly ordered crystals, without zero-point energy, spin–orbit coupling, a Hubbard U or long-range dispersion forces. VASP gives the energies, forces and stresses, and our own optimiser moves the atoms and the cell, with the stress corrected for the finite cutoff. In our tests, runs on one structure settled in states up to 0.17 eV per atom apart, and volumes were up to 8% too small."}, "values": {"volume_Å3_per_atom": 12.07, "density_g_per_cm3": 6.13, "formation_energy_eV_per_atom": -3.397, "band_gap_eV": 3.64, "least_direct_gap_eV": 3.64, "magnetic_order": "none"}, "structure": {"cell": {"a": 5.535, "b": 5.566, "c": 9.588, "beta": 125.15}, "sites": [["La", "4e", 0.257, 0.0321, 0.7494], ["Mg", "2a", 0, 0, 0], ["Ti", "2d", 0.5, 0, 0.5], ["O", "4e", 0.1762, 0.0181, 0.2569], ["O", "4e", 0.2652, 0.7093, 0.0422], ["O", "4e", 0.3353, 0.221, 0.0441]], "relaxed_in": "MS2", "starting_structure": "a measured one from the Crystallography Open Database", "before_relaxation": {"space_group": "P2_1/c", "cell": {"a": 5.547, "b": 5.562, "c": 9.603, "beta": 125.24}, "sites": [["La", "4e", 0.2562, 0.0296, 0.7504], ["Mg", "2a", 0, 0, 0], ["Ti", "2d", 0.5, 0, 0.5], ["O", "4e", 0.1819, 0.0136, 0.2556], ["O", "4e", 0.2623, 0.7013, 0.0328], ["O", "4e", 0.3345, 0.2379, 0.0552]]}}, "measured": ["Measured at an unlisted temperature: a = 5.547 Å, b = 5.562 Å, c = 9.603 Å and β = 125.24° (Lee et al., Journal of Materials Science. Letters 19, 131, 2000; COD 1521493). The relaxed volume is 0.2% smaller. In the measured cell, the relaxed fractional coordinates put every atom within 0.15 Å of its measured place."], "notes_on_the_results": {"notes": ["Relaxed La₂MgTiO₆: space group P2_1/c, 20 atoms in the primitive cell, 12.07 Å³ per atom, 6.13 g/cm³", "Neighbours: La has 10 O at 2.38 to 3.18 Å [2 more O at 3.31 to 3.32 Å]. Mg has 6 O at 2.06 Å [MgO₆ octahedron]. Ti has 6 O (2 at 1.95, 2 at 1.96 and 2 at 1.97 Å) [TiO₆ octahedron]. O1 has 1 Ti at 1.96 Å, 1 Mg at 2.06 Å and 4 La (2 at 2.38 to 2.55 and 2 at 3.10 to 3.18 Å). O2 has 1 Ti at 1.95 Å, 1 Mg at 2.06 Å and 3 La (1 at 2.42, 1 at 2.64 and 1 at 2.80 Å). O3 has 1 Ti at 1.97 Å, 1 Mg at 2.06 Å and 3 La (1 at 2.42, 1 at 2.63 and 1 at 2.80 Å). The shortest La–Mg distance is 3.26 Å, La–Ti 3.26 Å, La–La 3.87 Å and Mg–Ti 3.92 Å.", "Formation energy: −3.397 eV per atom, from double hcp La (space group P6_3/mmc), hcp Mg (space group P6_3/mmc), hcp Ti (space group P6_3/mmc) and O₂ molecules.", "Magnetism: no moments survive from a start with parallel spins.", "Band gap (MS2): 3.64 eV, direct, at Γ."]}, "run_times": {"this_calculation": ["VASP, MS2 single point (20 atoms, 24 k-points, spin-polarised, light settings): 13 min on 4 vCPUs (AMD EPYC).", "VASP, MS2 single point (20 atoms, 90 k-points): 26 min on 16 vCPUs (AMD EPYC).", "The learned potential PET-OMat, finite-difference Hessian to precondition DFT's relaxation (20 atoms): 9 s on 4 vCPUs (AMD EPYC).", "VASP, MS2 relaxation (20 atoms, 24 k-points, 4 steps): 6.5 min on 16 vCPUs (Intel Xeon).", "VASP, MS2 single point with band energies (20 atoms, 36 k-points, bands at 96 k-points): 25 min on 16 vCPUs (Intel Xeon).", "Together these used 16 vCPU-hours."]}}